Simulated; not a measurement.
{"formula": "Rb2LiPdBr6", "space_group": "R-3m", "property": "Bader charges", "method": {"name": "r²SCAN+rVV10, with Bader's analysis of the density", "program": "our DFT code", "known_error": "In our tests on over 100 crystals, our DFT code's and VASP's mean charges of an element differed by 0.01 e in the median, and by about 0.3 e at most, in perchlorates, where our DFT code's match a calculation with all the electrons."}, "notes": ["Sites are numbered by element in the order of the structure's list, and are given only where an element's atoms differ by 0.05 e or more.", "A Bader charge is not an oxidation state: in a salt it's usually smaller, and in an alloy it also counts how the atoms share the space.", "Our own script averages the atoms' charges, and gives any maximum of the density on a bond between two like atoms of a non-metal or metalloid to those atoms.", "Electrons between the atoms, as in an electride, count as an atom's unless the density has a maximum there.", "The remaining notes are on the crystal's structure and ground state.", "Without a U, r²SCAN+rVV10 can turn an insulating oxide or halide with moments into a metal.", "r²SCAN+rVV10 can give a metal moments that are too large, or that the real one lacks, and can choose the wrong order."], "caution": "The crystal's structure or ground state is in some doubt; see the notes after the results.", "values": {"mean_charges_e": {"Rb": 0.87, "Li": 0.9, "Pd": 0.67, "Br": -0.55}, "charges_of_unlike_sites_e": {"Pd1": 0.69, "Pd2": 0.64}, "mean_basin_volumes_Å3": {"Rb": 28.5, "Li": 3.7, "Pd": 15.1, "Br": 35.2}}, "structure": {"cell": {"a": 7.304, "c": 37.269}, "sites": [["Rb", "6c", 0, 0, 0.1231], ["Rb", "6c", 0, 0, 0.2956], ["Li", "6c", 0, 0, 0.4185], ["Pd", "3a", 0, 0, 0], ["Pd", "3b", 0, 0, 0.5], ["Br", "18h", 0.1659, 0.8341, 0.4606], ["Br", "18h", 0.1641, 0.8359, 0.0399]], "relaxed_in": "r²SCAN+rVV10", "starting_structure": "a calculated one from the Alexandria database"}, "ground_state": {"method": "r²SCAN+rVV10", "program": "our DFT code", "energy_above_hull_meV_per_atom": 37, "magnetic_order": "ferromagnetic", "kind_of_order_is_decided_in_this_method": false}, "notes_on_the_results": {"notes": ["The remaining notes are on the crystal's structure and ground state.", "The magnetic order is undecided, since the lowest states are too close to rank with confidence.", "The Pd ions lie on a symmetry axis and, by a rough count from the net moment, may have their d level partly filled. Uniform strains that split it led to no clearly lower state, but no run started from a Jahn–Teller distortion that alternates from ion to ion. So r²SCAN+rVV10 could have missed a gap that needs such a distortion, or an order of the orbitals or charges."]}, "run_times": {"this_property": ["Our DFT code, r²SCAN+rVV10 single point with Bader charges (20 atoms, 196 k-points, spin-polarised): 50 s on 16 vCPUs (Intel Xeon)."]}}